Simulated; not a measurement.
{"formula": "Y3Ni7Zn2", "space_group": "R-3m", "property": "plasma frequency and Fermi velocity", "method": {"name": "r²SCAN", "program": "The DFT code and BoltzTraP2 26.3.1", "known_error": "In our tests on 28 metals, its plasma frequencies missed the measured ones by 13% in the median and were mostly too high, most of all in the magnets Fe and FeSn, at 1.7 and 2.6 times the measured."}, "notes": ["BoltzTraP2 interpolated the bands from 396 irreducible k-points. The sums over the Fermi surface are at 300 K, without spin–orbit coupling. The plasma frequency is Drude's, unscreened. All electrons are taken to have one mean free path λ, which isn't calculated. Correlations that make electrons heavier are left out."], "values": {"plasma_frequency_eV": 2.87, "rms_fermi_velocity_1e5_m_per_s": 3.04, "resistivity_times_mean_free_path_1e-16_ohm_m2": 19.4, "lowest_plasma_frequency_eV": 2.24, "highest_plasma_frequency_eV": 3.83, "resistivity_times_mean_free_path_along_best_axis_1e-16_ohm_m2": 11.6, "resistivity_times_mean_free_path_along_worst_axis_1e-16_ohm_m2": 29.2}, "structure": {"cell": {"a": 5.07, "c": 23.75}, "sites": [["Y", "3a", 0, 0, 0], ["Y", "6c", 0, 0, 0.1397], ["Ni", "3b", 0, 0, 0.5], ["Ni", "18h", 0.1659, 0.8341, 0.4162], ["Zn", "6c", 0, 0, 0.3329]], "relaxed_in": "r²SCAN", "starting_structure": "a calculated one from the Alexandria database"}, "ground_state": {"method": "r²SCAN", "program": "dft", "energy_above_hull_meV_per_atom": 6, "magnetic_order": "none"}, "notes_on_the_results": {"notes": ["The plasma frequency is 2.24 eV in the ab plane and 3.83 along c, with a root mean square of 2.87. On their own k-mesh, these sums have 0.50 states per eV and atom at the Fermi level.", "The resistivity times λ is 29.2 × 10⁻¹⁶ Ω m² in the ab plane and 11.6 along c, with a harmonic mean of 19.4."]}, "run_times": {"this_property": ["r²SCAN single point with band energies (12 atoms, 256 k-points, bands at 58 k-points): 62 s on 4 vCPUs (Intel Xeon).", "r²SCAN single point with band energies, 4 runs (12 atoms, 256 k-points): from 11 s (bands at 132 k-points) to 28 s (bands at 320 k-points) on 16 vCPUs (AMD EPYC), summing to 82 s.", "BoltzTraP2, band interpolation and Boltzmann transport, 3 runs (12 atoms, 10 bands): from 4 s (58 irreducible k-points) to 4 s (396 irreducible k-points) on 4 vCPUs (AMD EPYC), summing to 12 s.", "Together these used 27 vCPU-minutes."]}}